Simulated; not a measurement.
{"formula": "CoNiZn2", "space_group": "P4/mmm", "property": "Bader charges", "method": {"name": "r²SCAN, with Bader's analysis of the density", "program": "our DFT code", "known_error": "In our tests on over 100 crystals, our DFT code's and VASP's mean charges of an element differed by 0.01 e in the median, and by about 0.3 e at most, in perchlorates, where our DFT code's match a calculation with all the electrons."}, "notes": ["A Bader charge is not an oxidation state: in a salt it's usually smaller, and in an alloy it also counts how the atoms share the space.", "Our own script averages the atoms' charges, and gives any maximum of the density on a bond between two like atoms of a non-metal or metalloid to those atoms.", "Electrons between the atoms, as in an electride, count as an atom's unless the density has a maximum there.", "The remaining notes are on the crystal's structure and ground state.", "r²SCAN puts the magnetic metals Cr, Fe and Co too low in energy beside many of their compounds, so one that has been made can seem unstable, most of all where that element is among its competing phases.", "r²SCAN can give a metal moments that are too large, or that the real one lacks, and can choose the wrong order."], "caution": "The crystal's structure or ground state is in some doubt; see the notes after the results.", "values": {"mean_charges_e": {"Co": -0.08, "Ni": -0.26, "Zn": 0.17}, "mean_basin_volumes_Å3": {"Co": 12.0, "Ni": 12.2, "Zn": 11.3}}, "structure": {"cell": {"a": 4.016, "c": 2.909}, "sites": [["Co", "1a", 0, 0, 0], ["Ni", "1c", 0.5, 0.5, 0], ["Zn", "2e", 0, 0.5, 0.5]], "relaxed_in": "r²SCAN", "starting_structure": "a calculated one from the Alexandria database"}, "ground_state": {"method": "r²SCAN", "program": "our DFT code", "energy_above_hull_meV_per_atom": 79, "magnetic_order": "antiferromagnetic"}, "notes_on_the_results": {"notes": ["The remaining notes are on the crystal's structure and ground state.", "Another structure of this formula, one built by analogy with a form of NiRhZn₂, in space group Fm-3m, lies 8 meV per atom below the crystal.", "A non-collinear magnetic order, of which none was calculated, is likely to be lower."]}, "run_times": {"this_property": ["Our DFT code, r²SCAN single point with Bader charges (8 atoms, 864 k-points, spin-polarised): 27 s on 16 vCPUs (AMD EPYC)."]}}